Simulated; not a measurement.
{"material": "amorphous C₆₅B₂₁N₁₄ at 1.827 g/cm³", "nominal_atomic_percent": {"B": 21.0, "C": 65.0, "N": 14.0}, "how_its_cells_were_made": "Learned potentials (NEPs) cooled 6 melts of about 103 atoms (starting temperature 4000 K) at 35 K/ps, at the stated density. Of several coolings of each, the amorphous one of lowest energy was annealed by the learned potential PET-MAD. The amorphous ones were 1 from NEP89. VASP, in r²SCAN+rVV10 without spin, then relaxed each glass's atoms at 0 K. Springs hindered gas molecules from forming while it was hot. The density is an input. So fast a quench leaves far more dangling bonds than a real film has, and the composition may really crystallise or unmix.", "cell": "Number 1 of 1. One cell's values scatter about the glass's.", "atoms_in_the_cell": {"B": 22, "C": 67, "N": 14}, "structure": {"method": "A learned potential's quench, last relaxed in r²SCAN+rVV10 by our DFT code.", "cubic_cell_side_angstrom": 10.403, "positions_angstrom": {"B": [[3.4, 6.54, 8.52], [4.03, 3.06, 0.44], [3.15, 9.49, 2.47], [3.9, 4.75, 2.41], [7.74, 5.66, 3.16], [7.75, 10.04, 5.2], [5.63, 9.23, 0.67], [9.31, 7.79, 3.05], [6.54, 1.02, 1.56], [3.24, 2.18, 8.79], [0.1, 9.05, 1.97], [8.58, 10.11, 3.69], [3.69, 6.99, 2.82], [3.49, 7.75, 0.67], [10.27, 6.53, 7.23], [2.69, 0.97, 6.86], [8.79, 1.82, 4.92], [7.1, 7.91, 6.44], [1.49, 0.58, 9.21], [10.14, 0.48, 9.1], [8.59, 1.08, 7.17], [5.39, 7.66, 9.3]], "C": [[3.16, 9.38, 8.63], [4.75, 2.66, 5.9], [9.51, 3.14, 0.87], [3.5, 1.02, 4.61], [7.21, 3.85, 0.51], [6.2, 2.29, 2.34], [9.1, 4.72, 9.47], [2.24, 0.38, 1.49], [6.98, 4.34, 8.43], [0.98, 6.41, 2.47], [6.59, 3.89, 4.61], [6.35, 4.07, 7.16], [2.05, 7.14, 0.1], [8.42, 4.93, 6.04], [1.08, 7.92, 5.35], [1.22, 8.38, 4.05], [4.31, 0.14, 2.48], [9.28, 8.42, 8.83], [0.12, 5.57, 4.78], [0.59, 5.1, 0.52], [9.56, 1.88, 2.75], [0.04, 5.25, 9.6], [6.81, 3.53, 2.06], [7.03, 4.34, 3.25], [6.86, 8.3, 9.29], [1.94, 9.6, 3.68], [8.19, 10.08, 0.15], [9.54, 3.21, 4.7], [4.34, 1.14, 3.5], [2.17, 10.1, 6.06], [5.41, 10.37, 1.62], [8.57, 3.9, 0.14], [10.11, 3.05, 3.43], [3.71, 1.7, 5.84], [1.4, 10.13, 2.34], [8.27, 4.95, 8.41], [1.49, 8.89, 6.39], [1.3, 8.52, 10.19], [0.75, 5.95, 8.6], [0.31, 4.11, 2.74], [1.05, 8.72, 7.73], [7.0, 9.24, 10.3], [10.26, 8.0, 7.94], [0.14, 8.93, 0.39], [2.49, 10.39, 4.73], [1.75, 9.29, 8.93], [2.0, 6.47, 9.06], [9.49, 9.58, 9.87], [9.14, 1.86, 1.4], [7.79, 7.01, 7.41], [8.02, 0.85, 0.93], [4.5, 3.03, 8.41], [2.28, 1.01, 0.19], [8.68, 5.84, 7.23], [9.54, 4.53, 5.23], [0.59, 5.36, 3.37], [0.15, 4.04, 1.34], [7.13, 4.35, 5.9], [5.36, 2.14, 3.5], [6.38, 3.95, 9.72], [0.52, 7.75, 2.9], [0.41, 6.64, 5.69], [1.29, 6.2, 1.09], [5.53, 2.93, 4.68], [7.99, 7.87, 8.55], [5.05, 3.42, 9.65], [5.17, 3.3, 7.15]], "N": [[3.14, 1.99, 10.27], [9.3, 1.16, 8.24], [9.18, 9.2, 2.81], [8.1, 0.99, 5.89], [3.36, 8.09, 2.12], [8.36, 6.77, 3.09], [2.26, 1.4, 8.14], [4.21, 9.7, 8.23], [4.03, 5.8, 3.24], [8.96, 1.1, 3.68], [7.03, 9.02, 5.8], [4.74, 8.16, 0.14], [3.75, 3.77, 1.58], [4.68, 6.74, 8.48]]}}, "density": {"method": "It's an input.", "g_per_cm3": 1.83}, "pressure": {"method": "The static pressure at that density, in r²SCAN+rVV10 by our DFT code.", "known_error": "It was within 1.5 GPa of VASP's in 19 films. It depends on the quench, and isn't a prediction of a deposited film's stress.", "gpa": -4.7}, "thermal_conductivity": {"method": "Calculated by the harmonic theory of Allen and Feldman, in r²SCAN+rVV10 without spin, by our plane-wave PAW DFT code. That relaxed the cell's atoms again at its volume, to 0.003 eV/Å, and found its force constants by perturbation theory, at 500 eV and the k-point (¼, ¼, ¼). They were interpolated to 4×4×4 wavevectors. The long-ranged forces of the Born charges are left out in this cell, where the filled and empty levels at that k-point, which may be a defect's, lie within 0.5 eV, and the levels there are smeared by 0.05 eV. A mode's diffusivity sums its couplings to the others by the heat flux, and we gave that sum's delta function a Gaussian's standard deviation of 2.4 meV, which is four spacings of the lower half of the modes. The modes have Bose–Einstein statistics, and the structure is frozen at every temperature. Anharmonicity, the long free paths of sound waves, any electrons' heat and a film's interfaces are left out.", "known_error": "It failed its check, and can read far too low. For 17 films of silicon nitride, silicon and carbon at room temperature, it gave a median 0.7 of the measured value, and 0.4 to 1.0 for eight in ten. It told them apart no better than one constant does. Hydrogenated silicon came out at a third of the measured value, and a bulk diamond-like carbon at under a tenth. Three carbon films read 0.8 to 1.5 at room temperature, and 0.4 to 0.9 at 100 K.", "at_300_k_w_per_m_k": 1.35, "along_x_y_and_z_at_300_k_w_per_m_k": [1.16, 1.28, 1.6], "by_temperature_w_per_m_k": {"100 K": 0.355, "150 K": 0.627, "200 K": 0.898, "250 K": 1.14, "300 K": 1.35, "400 K": 1.66, "500 K": 1.87, "600 K": 2.01}}, "notes_on_the_results": {"remarks": ["5 of the 6 melts ended with crystallites or stacked layers, and are left out."]}, "run_times": ["r²SCAN+rVV10 relaxation, perturbation theory and Allen–Feldman sums in our DFT code (103 atoms): 396 s on 16 vCPUs (AMD EPYC)."]}